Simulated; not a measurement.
{"formula": "MgCo5Zn7", "space_group": "Imm2", "property": "magnetic ground state among collinear orders", "method": {"name": "r²SCAN", "program": "dft", "known_error": "On metals of V to Ni other than oxides and halides in our tests, it told rightly whether a magnet has a net moment or is an antiferromagnet in 82 of 96, made strong magnets' net moments 14% too large on average, and gave moments to 13 of 22 that have no magnetic order. Its competing phases and elements may have used any of our builds. Put on one zero, their energies agreed within 0.13 meV per atom in nine of ten, but about one magnetic run in fifty ended in another state."}, "notes": ["The moments are spins alone, and a site's is that within a sphere whose radius is about 0.4 of its atom's shortest bond.", "A label such as Co1 counts that element's sites, in the structure's order.", "The polarisation is averaged over about 0.1 eV.", "Moments that are too large can reverse the polarisation's sign, as they do in iron.", "r²SCAN puts the magnetic metals Cr, Fe and Co too low in energy beside many of their compounds, so one that has been made can seem unstable, most of all where that element is among its competing phases.", "In our tests r²SCAN made most magnetic metals' net moments too large, a few by over half. A weak moment can be several times too large, and even a large one may not be real."], "caution": "Some of these results are doubtful; see the notes after them.", "values": {"magnetic_order": "ferromagnetic", "kind_of_order_is_decided_in_this_method": true, "net_moment_μB_per_formula_unit": 7.13, "magnetisation_T": 0.48, "site_moments_μB": {"Co1": 1.82, "Co2": 1.54, "Zn1": -0.04, "Zn3": -0.04, "Zn5": -0.03}, "spin_polarisation_at_fermi_level_percent": 26, "list_of_orders": [{"order": "parallel spins", "energy_meV_per_magnetic_atom": 0}, {"order": "spins opposed in none of the Co2–Co2 pairs at 2.39 Å, none of the Co1–Co2 pairs at 2.40 Å and all of the Co2–Co2 pairs at 4.24 Å", "energy_meV_per_magnetic_atom": 25}, {"order": "spins opposed in none of the Co2–Co2 pairs at 2.39 Å, none of the Co1–Co2 pairs at 2.40 Å and half of the Co2–Co2 pairs at 4.24 Å", "energy_meV_per_magnetic_atom": 25}, {"order": "spins opposed in all of the Co2–Co2 pairs at 2.39 Å, none of the Co1–Co2 pairs at 2.40 Å and half of the Co2–Co2 pairs at 4.24 Å", "energy_meV_per_magnetic_atom": 115}]}, "structure": {"cell": {"a": 4.872, "b": 8.415, "c": 8.499}, "sites": [["Mg", "2a", 0, 0, 0], ["Co", "2b", 0, 0.5, 0.2898], ["Co", "8e", 0.2452, 0.2441, 0.7808], ["Zn", "2a", 0, 0, 0.3395], ["Zn", "2a", 0, 0, 0.6813], ["Zn", "2b", 0, 0.5, 0.7561], ["Zn", "4d", 0, 0.2944, 0.527], ["Zn", "4d", 0, 0.3371, 0.0317]], "relaxed_in": "r²SCAN", "starting_structure": "a calculated one from the Alexandria database"}, "ground_state": {"method": "r²SCAN", "program": "dft", "energy_above_hull_meV_per_atom": 45}, "notes_on_the_results": {"notes": ["By their coarse meshes of k-points, the list's energies can be several meV off.", "This is the lowest state found from 12 collinear starts. The list's distances and energies, per Co, are from rougher runs with fewer k-points, on the structure relaxed from parallel spins. With the two compared states relaxed and with the full k-points, the best other state lies 19.1 meV per Co higher. The list leaves out further states, from +71 up."]}}